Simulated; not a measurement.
{"material": "amorphous SiO₂/largely crystalline HfO₂ with an oxide layer of 50% Sr and 50% V", "family": "dipole layers between amorphous silica and largely crystalline hafnia", "design": {"dopant": "V", "codopant": "Sr", "share": 50}, "added_cations_1e14_per_cm2": {"Sr": 3.63, "V": 3.63}, "method": "Learned potentials made this structure. NEP89 quenched the two films, and PET-MAD relaxed them, and then, with every mass set to 25 u, melted the middle of the stack at 5000 K, held it at 3200 K for 4.5 ps, cooled it to 1400 K in 9 ps and then to 100 K, and relaxed it. r²SCAN at 500 eV (PAW, Γ point, dipole correction) then relaxed it for up to 12 steps, towards 0.12 eV/Å. Atoms tagged 0 stayed where the potentials put them, and those tagged 2 moved as one body. The undoped stacks' and crystalline oxides' values were calculated beforehand in the DFT code, with the same PAW files. A threshold shift is the vacuum step of a blank, which is the same stack with a layer of HfO₂, less this stack's.", "check_against_measurements": "This method missed its check: for six elements, differences between mean shifts were 0.32 V off, where 0.25 was allowed and predicting no change gives 0.44. That supports a large change's direction, and not its size. The other quantities are unchecked. Measured with Sr alone, in other stacks: the most negative of five caps of unknown dose (Kirsch et al., Applied Physics Letters, 2008), whose shifts were 0.25 to 0.6 V in size (Sivasubramani et al., VLSI Symposium 2007). No measured shift was compared for V.", "limits": "There is no silicon channel, gate metal or fixed charge, and the layer was put at the interface by hand. The potentials have no explicit long-range electrostatics. PET-MAD's energies favour large dipoles more than r²SCAN's do, so it probably exaggerates differences between layers. The slab's free faces can set its gap. The melt's height is fixed by an assumed volume for each oxide, which the added thickness mostly repeats.", "note": "This is one small glass. Its step scatters from glass to glass by 0.6 to 1.2 V, depending on the layer, so only the mean of many is a prediction. A state's shares are as the DFT code divides it among the atoms, and another division would give other shares.", "zero_of_the_shifts": "The blank only adds HfO₂ to HfO₂, which should shift nothing, yet its vacuum step lies 0.26 ± 0.05 V from that of the stack with no layer, for an unknown cause. So the zero of these shifts is unsure by about that much, and those from the blank were mostly more negative than the measured ones.", "threshold_shift_of_all_cells_V": {"mean": -0.648, "standard_error": 0.08, "cells": 126, "mean_from_the_stack_with_no_layer": -0.387}, "r2SCAN": {"vacuum_step_hafnia_less_silica_eV": -1.12, "slab_gap_eV": 2.108, "highest_filled_state_shares": {"O": 0.95, "Si": 0.02, "Hf": 0.01, "Sr": 0.01, "V": 0.01}, "lowest_empty_state_shares": {"O": 0.27, "Si": 0.0, "Hf": 0.02, "Sr": 0.0, "V": 0.7}, "threshold_shift_V": -0.807, "largest_force_left_eV_per_angstrom": 0.082, "dopants": {"Sr": {"effective_coordination_number": 5.37, "oxygen_bond_angstrom": 2.565, "share_of_its_oxygens_on_Si": 0.52, "share_of_its_oxygens_on_Hf": 0.39}, "V": {"effective_coordination_number": 3.69, "oxygen_bond_angstrom": 1.722, "share_of_its_oxygens_on_Si": 0.13, "share_of_its_oxygens_on_Hf": 0.4}}, "Si_O_Si_bridges": 43, "oxygens_on_one_Si": 9, "O_O_bonds": 0}, "structure_from_the_learned_potentials": {"cell_angstrom": [10.5, 10.5, 30.0], "elements": "O O O O Si O O Si Si Si O O Si O O O O Si Si O O O O O Si Si O Si O O O O O Si Si Si O Si Si Si Si O O O O O O Si O O O O O O O O O O Si Si Si O O Si O O Si O O O Si O O O O O Hf O O Hf O O O O Hf O O O O O O O Hf O Hf O Hf O O Hf O O Hf Hf Hf Hf O Hf Hf O O Hf O O Hf O O O O O O Hf Hf O Hf O O O O O Hf Hf Hf O O Hf O Hf O O Hf O O O Sr O O O V O O O Sr V O V O O Sr V Sr O O O O O", "tags": "1011010000011000100100010110010101111111100011011001010111101110100100012111122221221221111122111222111211122112121221212111211212122222122112221111111111111111111111", "positions_angstrom": [[1.94, 8.883, 10.207], [8.428, 9.501, 7.626], [1.239, 1.032, 9.696], [8.537, 5.024, 12.738], [6.46, 1.243, 6.15], [5.986, 9.798, 12.108], [7.334, 5.438, 5.867], [0.918, 10.482, 6.664], [5.293, 10.36, 8.395], [8.407, 6.592, 6.325], [3.147, 2.494, 6.233], [8.489, 8.756, 16.245], [7.234, 9.717, 11.044], [2.041, 4.934, 6.203], [6.105, 4.55, 8.117], [6.341, 0.931, 7.742], [5.02, 10.324, 9.945], [0.314, 2.493, 8.477], [7.405, 8.448, 8.322], [10.03, 9.683, 10.158], [0.814, 1.424, 7.387], [8.409, 8.034, 5.495], [5.873, 8.886, 7.933], [2.376, 6.236, 10.57], [0.693, 5.272, 7.071], [4.462, 9.887, 11.412], [5.164, 2.751, 10.069], [3.574, 0.929, 6.278], [9.287, 2.164, 8.87], [5.461, 5.012, 10.485], [3.861, 0.274, 7.754], [2.008, 7.775, 12.705], [2.281, 0.068, 5.766], [0.978, 9.927, 9.426], [9.986, 5.69, 12.373], [9.268, 2.153, 14.987], [6.553, 5.411, 14.541], [1.117, 5.429, 9.837], [8.533, 1.9, 10.277], [7.378, 4.387, 13.707], [0.644, 8.33, 13.364], [7.872, 6.982, 7.817], [10.147, 10.115, 5.716], [5.003, 0.852, 5.48], [3.579, 0.485, 12.098], [10.291, 5.802, 10.757], [0.218, 3.897, 7.736], [6.21, 3.639, 11.054], [0.426, 9.845, 12.679], [9.927, 5.966, 6.3], [1.153, 6.205, 8.299], [4.092, 8.29, 11.33], [7.592, 0.254, 5.49], [0.655, 4.756, 12.992], [3.555, 4.084, 8.244], [7.724, 3.261, 10.581], [2.072, 2.907, 16.012], [6.319, 3.498, 12.671], [9.771, 10.275, 11.644], [6.264, 4.364, 6.485], [2.58, 7.744, 11.17], [7.485, 0.664, 10.31], [1.202, 3.749, 9.88], [4.898, 4.13, 9.157], [9.609, 1.43, 11.48], [6.743, 2.852, 6.035], [3.355, 4.049, 6.618], [0.393, 5.323, 15.722], [0.94, 9.397, 7.868], [4.732, 4.597, 5.93], [8.635, 9.6, 6.017], [7.365, 8.541, 9.953], [4.576, 9.549, 22.705], [8.464, 0.782, 20.699], [0.082, 9.995, 17.634], [6.061, 4.604, 20.126], [9.896, 10.067, 15.788], [7.345, 0.802, 24.464], [2.047, 9.547, 22.498], [0.805, 2.549, 24.087], [7.344, 7.805, 24.476], [5.915, 0.722, 20.7], [7.344, 4.298, 24.47], [4.901, 4.303, 24.513], [4.414, 0.817, 19.279], [4.901, 7.797, 24.515], [4.58, 2.551, 22.699], [8.413, 7.913, 20.91], [0.426, 2.586, 18.816], [8.464, 4.298, 20.909], [3.21, 4.237, 20.781], [8.858, 0.679, 14.367], [6.05, 2.55, 24.093], [9.823, 9.548, 22.707], [4.409, 4.14, 19.093], [0.672, 4.262, 20.821], [7.091, 2.552, 20.349], [4.903, 0.802, 24.515], [7.296, 6.058, 22.515], [6.048, 9.549, 24.096], [6.127, 9.885, 16.02], [3.246, 7.782, 20.847], [9.688, 0.971, 18.798], [0.799, 6.05, 24.089], [1.754, 2.488, 20.38], [1.749, 9.415, 20.448], [3.126, 9.581, 19.029], [3.462, 7.799, 22.984], [6.044, 6.05, 24.096], [0.632, 0.588, 20.253], [9.474, 1.565, 16.535], [8.709, 7.801, 22.998], [0.883, 5.43, 18.637], [7.294, 9.551, 22.511], [7.425, 6.165, 20.373], [4.578, 6.051, 22.696], [10.157, 4.303, 24.518], [3.618, 6.077, 18.894], [2.098, 7.803, 24.462], [5.636, 2.436, 18.919], [9.825, 6.053, 22.703], [1.894, 5.982, 20.274], [7.115, 9.555, 20.406], [3.152, 0.864, 20.894], [3.464, 4.301, 22.981], [5.65, 9.683, 18.647], [3.127, 2.485, 18.876], [2.051, 2.552, 22.498], [3.912, 0.794, 17.101], [2.098, 4.296, 24.455], [4.378, 7.951, 19.066], [3.466, 0.8, 22.982], [8.712, 4.302, 22.996], [10.158, 0.801, 24.516], [9.827, 2.553, 22.704], [0.803, 9.547, 24.088], [0.83, 7.758, 19.948], [8.715, 0.801, 22.993], [2.098, 0.797, 24.452], [2.736, 4.864, 14.503], [9.827, 4.264, 19.294], [2.048, 6.056, 22.503], [10.156, 7.798, 24.52], [7.3, 2.555, 22.509], [6.2, 1.007, 13.931], [4.466, 2.344, 15.01], [8.412, 9.583, 12.144], [0.162, 2.675, 14.382], [7.096, 9.011, 17.296], [4.34, 4.079, 17.042], [3.988, 8.194, 16.888], [5.986, 7.695, 20.249], [4.583, 6.005, 15.552], [1.186, 4.311, 14.728], [8.129, 9.74, 18.595], [4.34, 9.766, 16.257], [10.016, 7.212, 13.008], [6.517, 7.508, 17.562], [10.343, 7.268, 17.61], [3.636, 2.575, 16.403], [1.799, 2.134, 11.807], [7.996, 3.131, 14.629], [8.426, 2.658, 18.882], [8.647, 5.881, 18.825], [3.832, 9.844, 14.754], [0.611, 8.698, 14.944]]}, "structure_after_r2SCAN": {"cell_angstrom": [10.5, 10.5, 30.0], "elements": "O O O O Si O O Si Si Si O O Si O O O O Si Si O O O O O Si Si O Si O O O O O Si Si Si O Si Si Si Si O O O O O O Si O O O O O O O O O O Si Si Si O O Si O O Si O O O Si O O O O O Hf O O Hf O O O O Hf O O O O O O O Hf O Hf O Hf O O Hf O O Hf Hf Hf Hf O Hf Hf O O Hf O O Hf O O O O O O Hf Hf O Hf O O O O O Hf Hf Hf O O Hf O Hf O O Hf O O O Sr O O O V O O O Sr V O V O O Sr V Sr O O O O O", "tags": "1011010000011000100100010110010101111111100011011001010111101110100100012111122221221221111122111222111211122112121221212111211212122222122112221111111111111111111111", "positions_angstrom": [[2.053, 9.034, 10.186], [8.428, 9.501, 7.626], [1.204, 1.133, 9.665], [8.461, 5.152, 12.602], [6.46, 1.243, 6.15], [5.99, 9.862, 12.111], [7.334, 5.438, 5.867], [0.918, 10.482, 6.664], [5.293, 10.36, 8.395], [8.407, 6.592, 6.325], [3.147, 2.494, 6.233], [8.338, 8.999, 15.893], [7.227, 9.738, 11.044], [2.041, 4.934, 6.203], [6.105, 4.55, 8.117], [6.341, 0.931, 7.742], [5.022, 10.313, 9.939], [0.314, 2.493, 8.477], [7.405, 8.448, 8.322], [10.117, 9.693, 10.22], [0.814, 1.424, 7.387], [8.409, 8.034, 5.495], [5.873, 8.886, 7.933], [2.359, 6.345, 10.561], [0.693, 5.272, 7.071], [4.471, 9.943, 11.421], [5.186, 2.769, 10.072], [3.574, 0.929, 6.278], [9.287, 2.164, 8.87], [5.433, 5.053, 10.456], [3.861, 0.274, 7.754], [1.954, 7.883, 12.664], [2.281, 0.068, 5.766], [1.007, 10.001, 9.416], [9.921, 5.795, 12.274], [9.161, 2.309, 14.804], [6.478, 5.619, 14.384], [1.114, 5.499, 9.842], [8.52, 1.922, 10.268], [7.326, 4.566, 13.622], [0.593, 8.363, 13.359], [7.872, 6.982, 7.817], [10.147, 10.115, 5.716], [5.003, 0.852, 5.48], [3.632, 0.602, 12.071], [10.251, 5.919, 10.673], [0.218, 3.897, 7.736], [6.215, 3.702, 11.026], [0.341, 9.947, 12.817], [9.927, 5.966, 6.3], [1.153, 6.205, 8.299], [4.098, 8.342, 11.414], [7.592, 0.254, 5.49], [0.588, 4.87, 12.907], [3.555, 4.084, 8.244], [7.724, 3.288, 10.579], [1.841, 3.138, 15.904], [6.276, 3.606, 12.638], [9.76, 10.325, 11.667], [6.264, 4.364, 6.485], [2.582, 7.841, 11.158], [7.48, 0.682, 10.298], [1.209, 3.843, 9.926], [4.898, 4.13, 9.157], [9.606, 1.465, 11.457], [6.743, 2.852, 6.035], [3.355, 4.049, 6.618], [-0.188, 5.265, 15.596], [0.94, 9.397, 7.868], [4.732, 4.597, 5.93], [8.635, 9.6, 6.017], [7.37, 8.559, 9.952], [4.51, 9.705, 22.377], [8.4, 0.936, 20.373], [-0.025, 10.122, 17.331], [5.992, 4.766, 19.811], [9.824, 10.219, 15.48], [7.279, 0.959, 24.137], [1.981, 9.703, 22.171], [0.739, 2.705, 23.76], [7.278, 7.961, 24.149], [5.848, 0.858, 20.366], [7.278, 4.454, 24.143], [4.835, 4.459, 24.186], [4.347, 0.989, 18.966], [4.835, 7.953, 24.188], [4.514, 2.707, 22.372], [8.345, 8.069, 20.581], [0.346, 2.739, 18.51], [8.403, 4.449, 20.578], [3.143, 4.402, 20.464], [8.657, 0.881, 14.167], [5.984, 2.706, 23.766], [9.757, 9.705, 22.38], [4.339, 4.304, 18.789], [0.6, 4.434, 20.486], [7.027, 2.718, 20.026], [4.837, 0.958, 24.188], [7.23, 6.214, 22.188], [5.982, 9.705, 23.769], [5.883, 9.979, 15.66], [3.178, 7.955, 20.514], [9.606, 1.122, 18.486], [0.733, 6.206, 23.762], [1.673, 2.644, 20.062], [1.677, 9.581, 20.121], [3.041, 9.766, 18.679], [3.396, 7.955, 22.657], [5.978, 6.206, 23.769], [0.567, 0.744, 19.93], [9.399, 1.69, 16.32], [8.643, 7.957, 22.67], [0.817, 5.605, 18.307], [7.228, 9.707, 22.184], [7.356, 6.321, 20.053], [4.513, 6.208, 22.369], [10.091, 4.459, 24.19], [3.562, 6.227, 18.559], [2.032, 7.959, 24.135], [5.559, 2.606, 18.624], [9.759, 6.209, 22.376], [1.814, 6.142, 19.94], [7.055, 9.702, 20.079], [3.082, 1.018, 20.571], [3.399, 4.457, 22.654], [5.546, 9.845, 18.278], [3.047, 2.66, 18.567], [1.985, 2.708, 22.171], [3.864, 1.042, 16.785], [2.032, 4.452, 24.128], [4.285, 8.108, 18.754], [3.4, 0.956, 22.654], [8.646, 4.458, 22.669], [10.092, 0.957, 24.189], [9.761, 2.709, 22.376], [0.737, 9.703, 23.761], [0.758, 7.919, 19.645], [8.649, 0.957, 22.666], [2.032, 0.954, 24.125], [2.329, 5.379, 14.749], [9.756, 4.423, 18.952], [1.982, 6.212, 22.175], [10.09, 7.954, 24.193], [7.234, 2.711, 22.182], [6.012, 1.235, 13.791], [4.075, 2.576, 14.593], [8.416, 9.591, 12.118], [0.073, 2.749, 14.166], [6.94, 9.191, 16.952], [4.292, 4.192, 16.715], [3.83, 8.313, 16.64], [5.926, 7.853, 19.889], [4.493, 6.25, 15.332], [0.93, 4.486, 14.712], [8.017, 9.896, 18.254], [4.114, 9.909, 16.027], [9.95, 7.309, 12.913], [6.414, 7.669, 17.202], [10.204, 7.429, 17.279], [3.452, 2.773, 16.1], [1.745, 2.263, 11.857], [7.933, 3.36, 14.58], [8.339, 2.816, 18.554], [8.554, 6.031, 18.5], [3.439, 9.983, 14.598], [0.529, 8.64, 14.946]]}, "run_times": ["melt and quench of 2 cells with the learned potential PET-MAD, 64 runs (166 atoms): 2,007 to 5,670 s each on 4 vCPUs (AMD EPYC, Intel Xeon).", "r²SCAN relaxation, 128 runs (166 atoms): 115 to 1,144 s each on 16 vCPUs (AMD EPYC, Intel Xeon).", "HSE06 single point, 4 runs (166 atoms): 723 to 1,045 s each on 16 vCPUs (AMD EPYC, Intel Xeon)."]}